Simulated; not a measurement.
{"series": "Ions by the loss of NEt2 from SiHₙ(NEt2)2, in the gas", "what_changes": "the number of H ligands, n", "about": "These values are gathered from the members' own records, and the series may have further members that aren't given here. A pair of members is compared in the methods that have both. The methods disagree on it if two put it in opposite orders, each by more than any stated margin, and it's otherwise too close to tell if one is within that margin. Signs are counted likewise. A percentage is null where the mean size is within the margin. Agreement between methods doesn't show that they're right.", "quantities": [{"quantity": "the threshold at 0 K of dissociative attachment, with the electron on what is lost, in eV", "methods_and_checks": ["A threshold is the least energy that an electron has to bring for the parts at rest, with no barrier or resonance calculated, and a negative one means that the step gives out energy. Single points in PySCF, in a triple-zeta basis with diffuse functions (quadruple zeta for CCSD(T)), on ωB97X-D3(BJ) structures, with a shared spin–orbit shift and, unless the value is vertical, zero-point energy. A member may never have been made. Each ion has the lowest form that any start reached. Other isomers weren't searched for, and may lie lower. Thresholds of attachment aren't checked against measurements."], "members": [{"member": "e⁻ + Si(NEt2)2 → Si(NEt2) + NEt2⁻", "ωB97M-V": 2.87, "PBE0-D3(BJ)": 2.72, "r²SCAN-D4": 2.58, "B2GP-PLYP-D3(BJ)": 2.8}, {"member": "e⁻ + SiH(NEt2)2 → SiH(NEt2) + NEt2⁻", "ωB97M-V": 1.38, "PBE0-D3(BJ)": 1.64, "r²SCAN-D4": 1.6, "B2GP-PLYP-D3(BJ)": 1.54}, {"member": "e⁻ + SiH2(NEt2)2 → SiH2(NEt2) + NEt2⁻", "ωB97M-V": 3.33, "PBE0-D3(BJ)": 3.14, "r²SCAN-D4": 2.95, "B2GP-PLYP-D3(BJ)": 3.27}], "agreement": {"margin": 0.05, "all methods": {"on_each_member's_sign": {"agree": 3, "disagree": 0}, "on_each_pair's_order": {"agree": 3, "disagree": 0}}, "PBE0-D3(BJ) against ωB97M-V": {"on_each_member's_sign": {"agree": 3, "disagree": 0}, "on_each_pair's_order": {"agree": 3, "disagree": 0}, "mean_difference": -0.0267, "mean_absolute_difference_as_percent_of_the_mean_size": 7.9, "mean_absolute_difference_in_changes_between_members_as_percent_of_their_mean_size": 23.1}, "r²SCAN-D4 against ωB97M-V": {"on_each_member's_sign": {"agree": 3, "disagree": 0}, "on_each_pair's_order": {"agree": 3, "disagree": 0}, "mean_difference": -0.15, "mean_absolute_difference_as_percent_of_the_mean_size": 11.7, "mean_absolute_difference_in_changes_between_members_as_percent_of_their_mean_size": 30.8}, "B2GP-PLYP-D3(BJ) against ωB97M-V": {"on_each_member's_sign": {"agree": 3, "disagree": 0}, "on_each_pair's_order": {"agree": 3, "disagree": 0}, "mean_difference": 0.01, "mean_absolute_difference_as_percent_of_the_mean_size": 3.8, "mean_absolute_difference_in_changes_between_members_as_percent_of_their_mean_size": 11.8}}}, {"quantity": "the threshold at 0 K of dissociative ionisation, in eV", "methods_and_checks": ["A threshold is the least energy that an electron has to bring for the parts at rest, with no barrier or resonance calculated, and a negative one means that the step gives out energy. Single points in PySCF, in a triple-zeta basis with diffuse functions (quadruple zeta for CCSD(T)), on ωB97X-D3(BJ) structures, with a shared spin–orbit shift and, unless the value is vertical, zero-point energy. A member may never have been made. Each ion has the lowest form that any start reached. Other isomers weren't searched for, and may lie lower. The check that follows covers only the members that are marked as within it. On 16 measured thresholds of dissociative ionisation (of halomethanes, three hydrides and three carbonyls), ωB97M-V is off by a mean of 0.25 eV (2.1%), which passes the limit of 3% that was set beforehand, as do its trends."], "members": [{"member": "e⁻ + Si(NEt2)2 → Si(NEt2)⁺ + NEt2 + 2 e⁻", "ωB97M-V": 9.42, "PBE0-D3(BJ)": 9.43, "r²SCAN-D4": 9.36, "B2GP-PLYP-D3(BJ)": 9.51}, {"member": "e⁻ + SiH(NEt2)2 → SiH(NEt2)⁺ + NEt2 + 2 e⁻", "ωB97M-V": 9.9, "PBE0-D3(BJ)": 9.86, "r²SCAN-D4": 9.73, "B2GP-PLYP-D3(BJ)": 9.91}, {"member": "e⁻ + SiH2(NEt2)2 → SiH2(NEt2)⁺ + NEt2 + 2 e⁻", "ωB97M-V": 10.03, "PBE0-D3(BJ)": 9.93, "r²SCAN-D4": 9.8, "B2GP-PLYP-D3(BJ)": 9.98}], "agreement": {"margin": 0.05, "all methods": {"on_each_member's_sign": {"agree": 3, "disagree": 0}, "on_each_pair's_order": {"agree": 3, "disagree": 0}}, "PBE0-D3(BJ) against ωB97M-V": {"on_each_member's_sign": {"agree": 3, "disagree": 0}, "on_each_pair's_order": {"agree": 3, "disagree": 0}, "mean_difference": -0.0433, "mean_absolute_difference_as_percent_of_the_mean_size": 0.5, "mean_absolute_difference_in_changes_between_members_as_percent_of_their_mean_size": 18.0}, "r²SCAN-D4 against ωB97M-V": {"on_each_member's_sign": {"agree": 3, "disagree": 0}, "on_each_pair's_order": {"agree": 3, "disagree": 0}, "mean_difference": -0.153, "mean_absolute_difference_as_percent_of_the_mean_size": 1.6, "mean_absolute_difference_in_changes_between_members_as_percent_of_their_mean_size": 27.9}, "B2GP-PLYP-D3(BJ) against ωB97M-V": {"on_each_member's_sign": {"agree": 3, "disagree": 0}, "on_each_pair's_order": {"agree": 3, "disagree": 0}, "mean_difference": 0.0167, "mean_absolute_difference_as_percent_of_the_mean_size": 0.5, "mean_absolute_difference_in_changes_between_members_as_percent_of_their_mean_size": 23.0}}}, {"quantity": "the threshold at 0 K of dissociative attachment, with the electron on what remains, in eV", "methods_and_checks": ["A threshold is the least energy that an electron has to bring for the parts at rest, with no barrier or resonance calculated, and a negative one means that the step gives out energy. Single points in PySCF, in a triple-zeta basis with diffuse functions (quadruple zeta for CCSD(T)), on ωB97X-D3(BJ) structures, with a shared spin–orbit shift and, unless the value is vertical, zero-point energy. A member may never have been made. Each ion has the lowest form that any start reached. Other isomers weren't searched for, and may lie lower. Thresholds of attachment aren't checked against measurements."], "members": [{"member": "e⁻ + Si(NEt2)2 → Si(NEt2)⁻ + NEt2", "note": "The singlet of Si(NEt2)⁻ lies too close to its triplet to be sure of its spin.", "ωB97M-V": 3.47, "PBE0-D3(BJ)": 3.06, "r²SCAN-D4": 2.87, "B2GP-PLYP-D3(BJ)": 3.39}, {"member": "e⁻ + SiH(NEt2)2 → SiH(NEt2)⁻ + NEt2", "ωB97M-V": 2.04, "PBE0-D3(BJ)": 2.01, "r²SCAN-D4": 1.91, "B2GP-PLYP-D3(BJ)": 2.19}, {"member": "e⁻ + SiH2(NEt2)2 → SiH2(NEt2)⁻ + NEt2", "ωB97M-V": 2.82, "PBE0-D3(BJ)": 2.72, "r²SCAN-D4": 2.59, "B2GP-PLYP-D3(BJ)": 2.96}], "agreement": {"margin": 0.05, "all methods": {"on_each_member's_sign": {"agree": 3, "disagree": 0}, "on_each_pair's_order": {"agree": 3, "disagree": 0}}, "PBE0-D3(BJ) against ωB97M-V": {"on_each_member's_sign": {"agree": 3, "disagree": 0}, "on_each_pair's_order": {"agree": 3, "disagree": 0}, "mean_difference": -0.18, "mean_absolute_difference_as_percent_of_the_mean_size": 6.5, "mean_absolute_difference_in_changes_between_members_as_percent_of_their_mean_size": 26.6}, "r²SCAN-D4 against ωB97M-V": {"on_each_member's_sign": {"agree": 3, "disagree": 0}, "on_each_pair's_order": {"agree": 3, "disagree": 0}, "mean_difference": -0.32, "mean_absolute_difference_as_percent_of_the_mean_size": 11.5, "mean_absolute_difference_in_changes_between_members_as_percent_of_their_mean_size": 32.9}, "B2GP-PLYP-D3(BJ) against ωB97M-V": {"on_each_member's_sign": {"agree": 3, "disagree": 0}, "on_each_pair's_order": {"agree": 3, "disagree": 0}, "mean_difference": 0.07, "mean_absolute_difference_as_percent_of_the_mean_size": 4.4, "mean_absolute_difference_in_changes_between_members_as_percent_of_their_mean_size": 16.1}}}]}